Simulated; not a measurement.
{"formula": "SrEuZrTiO6", "space_group": "F-43m", "property": "optical response and colour of a metal", "method": {"name": "r²SCAN", "program": "dft", "known_error": "In our tests on 21 metals, its reflectance near 633 nm missed the measured one by 4 percentage points in the median, but by 19 to 28 in copper, TiN and AuAl₂, and in an earlier test by 38 in VN."}, "notes": ["The spectrum is that of independent particles, without local fields or spin–orbit coupling. The free electrons' damping isn't calculated, but taken as 0.1 eV. The transitions between bands are smeared by 0.1 eV, and their lifetimes, which would smooth peaks and dips, are left out.", "A reflectance is a flat surface's at normal incidence, and the colour is that of its mirror reflection in daylight. They and ε are means over polarisations. The film is free-standing and has that mean ε, and the sunlight is AM1.5G. The sphere is far smaller than the wavelength, and a value for a range is a mean over photon energy.", "These are the figures of the magnetic order that is given, and can change much with that order. The plasma energy and colour can be far off if the moments are false. r²SCAN misplaces the f levels of Eu, so the transitions from or to them are unreliable.", "The remaining notes are on the crystal's structure and ground state.", "r²SCAN can make the volume of a compound of divalent Eu 5% too small.", "r²SCAN can choose the wrong magnetic order in a metal."], "caution": "Some of these results are doubtful; see the notes after them.", "structure": {"cell": {"a": 8.042}, "sites": [["Sr", "4a", 0, 0, 0], ["Eu", "4b", 0.5, 0.5, 0.5], ["Zr", "4c", 0.25, 0.25, 0.25], ["Ti", "4d", 0.75, 0.75, 0.75], ["O", "24g", 0.5072, 0.25, 0.25]], "relaxed_in": "r²SCAN", "starting_structure": "a calculated one from the Materials Project"}, "values": {"unscreened_plasma_energy_of_free_electrons_eV": null, "lowest_plasmon_eV": null, "interband_onset_eV": null, "reflectance_percent": {"450 nm": 18, "550 nm": 15, "633 nm": 14, "650 nm": 13}, "permittivity_at_633_nm": {"ε1": 4.7, "ε2": 0.0}, "interband_ε2": {"0.5 eV": 4.4, "0.75 eV": 4.6, "1 eV": 2.8, "1.25 eV": 1.5, "1.5 eV": 0.47, "2 eV": 0.0, "3 eV": 0.76, "5 eV": 5.4}, "colour_CIELAB": {"L*": 46, "a*": -1, "b*": -5, "C*": 5}, "sunlight_absorbed_by_an_opaque_piece_percent": 85, "daylight_through_a_10_nm_film_percent": 94, "absorption_of_a_small_sphere_in_water_um2_per_um3": {"400 to 700 nm": 0.92, "700 to 1350 nm": 3.0}, "mean_interband_ε2_from_800_to_2500_nm": 2.7}, "ground_state": {"method": "r²SCAN", "program": "dft", "energy_above_hull_meV_per_atom": 51, "magnetic_order": "ferromagnetic", "kind_of_order_is_decided_in_this_method": false}, "notes_on_the_results": {"notes": ["In this method it is a semimetal, whose few free carriers depend on how the Fermi level is smeared. Their plasma energy comes out about 0.2 eV, which is too rough to count as a value, and the plasmon gets none either.", "Up to 8 eV, the mean ε₂ of the transitions between bands has local peaks of 0.89 at 3.2 eV, 5.6 at 4.9 eV and 6.7 at 6.8 eV. It is already over 1 at 0.3 eV, the lowest energy that is looked at, so no onset is given. But it falls under 1 higher up. Counting only energies below 5 eV, it stays there longest from 1.34 eV, and that stretch ends at 3.72 eV.", "Between 0.5 and 5 eV, a small sphere of it in water absorbs with its most prominent peak at 1.12 eV, where its cross-section for each volume is 5.4 μm² per μm³ and ε is 3.3 + 2.3i. By 5 eV that cross-section has risen further, to 32. The sphere's plasmon needs ε₁ near −3.5 and a small ε₂.", "The remaining notes are on the crystal's structure and ground state.", "The magnetic order is undecided, since the lowest states are too close to rank with confidence.", "r²SCAN puts europium's filled 4f states too high, which often closes a gap, and then makes its magnetic order unreliable. In that functional the crystal's electrons nearly fill whole bands, so the real one may well be a semiconductor."]}, "run_times": {"this_property": ["r²SCAN single point with independent-particle optics (10 atoms, 864 k-points, 119 bands, k·p interpolation between the k-points, spin-polarised): 3.2 min on 4 vCPUs (Intel Xeon)."]}}